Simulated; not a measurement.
{"formula": "Ag2SiS3", "space_group": "P2_1/c", "property": "core-level shift in X-ray photoemission", "of": {"line": "Si 2p", "reference": "silicon, in space group 227"}, "method": {"name": "r²SCAN without spin–orbit coupling, with a core electron taken out of one atom in a supercell of 48 atoms, and the valence electrons relaxed (ΔSCF). Our own script subtracts the reference crystal's result", "program": "VASP 6.6.1, with our DFT code and pydefect 0.10.1 for a charged supercell's images", "known_error": "In our tests on 31 lines of mostly covalent crystals with a gap and no oxygen or halogen, it missed the measured shifts by 0.3 eV on average, usually too high, and by about 0.9 in diamond, AlN and ZnS, while in ionic oxides most shifts were about 1 eV too high."}, "notes": ["The hole leaves the supercell charged. The screening part includes a correction of +0.34 eV for its periodic images, with the electrons' permittivity of 5.6 to 5.9 that our DFT code gives in r²SCAN.", "Counted from the valence band's top, as the known error's measurements of such crystals are too, a shift tells as much of that top as of the atom's charge. Counted from the Fermi level, as most spectra are, the line would lie higher by up to that top's real distance from the conduction band. The top is r²SCAN's, whose error differs between kinds of state, so a small shift between two crystals with unlike tops may be the functional's.", "The reference is counted from its valence band's top, so the shift is higher than it would be from its Fermi level, by up to its gap. The reference's hole is corrected for its periodic images, and that is subtracted with it.", "A positive shift is a higher binding energy than the reference's. The initial-state part is from the level's depth in the ground state, and the screening part is positive where the hole is screened less well than in the reference. Satellites, vibrations and surfaces are left out.", "The level's depth is from the crystal's own cell, and the screening part from two runs of the supercell with the same settings, with the hole and without. There the hole's atom is a species of its own, and the others may have softer PAW files.", "The reference was calculated at its measured structure.", "The remaining notes are on the crystal's structure and ground state.", "r²SCAN puts Cu's and Ag's filled d levels too high, so such a compound's gap is typically 0.6 to 1.1 eV too narrow, and can close."], "caution": "The crystal's structure or ground state is in some doubt; see the notes after the results.", "structure": {"cell": {"a": 6.642, "b": 6.657, "c": 13.241, "beta": 118.19}, "sites": [["Ag", "4e", 0.0089, 0.1092, 0.3931], ["Ag", "4e", 0.2559, 0.5299, 0.7522], ["Si", "4e", 0.3447, 0.6547, 0.4995], ["S", "4e", 0.0589, 0.7499, 0.3485], ["S", "4e", 0.3478, 0.1705, 0.0199], ["S", "4e", 0.391, 0.7035, 0.1501]], "relaxed_in": "r²SCAN", "starting_structure": "a calculated one from the Materials Project"}, "values": {"binding_energy_from_the_valence_band_top_eV": 100.65, "binding_energy_shift_eV": 1.86, "initial_state_part_eV": 1.29, "screening_part_eV": 0.57, "counted_from": "the valence band's top", "reference_counted_from": "the valence band's top"}, "ground_state": {"method": "r²SCAN", "program": "our DFT code", "energy_above_hull_meV_per_atom": 3, "magnetic_order": "none"}, "notes_on_the_results": {"notes": ["The remaining notes are on the crystal's structure and ground state.", "Learned potentials relaxed some other structures of this formula and put them higher, and DFT didn't calculate them, so one may still be lower."]}, "run_times": {"this_property": ["Our DFT code, r²SCAN DFPT permittivity and Born charges with their ground state (24 atoms, 36 k-points, 256-point k-mesh for the field's response in a reduced basis): 7.1 min on 16 vCPUs (AMD EPYC).", "Our DFT code, r²SCAN DFPT permittivity and Born charges with their ground state (2 atoms, 9×9×9 k-mesh, 10×10×10 k-mesh for the field's response in a reduced basis): 9 s on 4 vCPUs (Intel Xeon).", "pydefect, image-charge correction, 2 runs: 2 s each on 4 vCPUs.", "Its runs, timed or not, include those on its reference."]}}